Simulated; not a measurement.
{"formula": "NiNpSn2O8", "space_group": "Cmmm", "property": "altermagnetism and spin splitting", "method": {"name": "r²SCAN+U (U = 2.4 eV on Ni and 1 eV on Np)", "program": "dft", "known_error": "Its classing of a given order agreed with a second analysis for all 137 antiferromagnets in our tests, so it is as sure as the calculated order and structure."}, "notes": ["These values belong to the calculated collinear order, which may well not be the real one, and another order would have others.", "The values leave out spin–orbit coupling.", "The remaining notes are on the crystal's structure and ground state.", "The moments on neptunium are the spins alone, without the orbital moment, which opposes the spin and is usually as large or larger. The real moments on neptunium, and their order, may be quite different, or they may vanish.", "In our tests on oxides, the gap in r²SCAN with a U missed measured ones by 0.5 eV on average, and was about as often too wide as too narrow.", "With spin–orbit coupling a gap in r²SCAN+U is usually too narrow, so it needn't be nearer the real one than the gap without.", "r²SCAN+U can choose the wrong magnetic order, or give one to a crystal that really has none."], "structure": {"cell": {"a": 6.891, "b": 6.904, "c": 6.26}, "sites": [["Ni", "2a", 0, 0, 0], ["Np", "2d", 0, 0, 0.5], ["Sn", "4l", 0, 0.5, 0.2402], ["O", "4i", 0, 0.3031, 0], ["O", "4j", 0, 0.3132, 0.5], ["O", "8o", 0.1944, 0, 0.2585]], "relaxed_in": "r²SCAN+U (U = 2.4 eV on Ni and 1 eV on Np)", "starting_structure": "a calculated one from the Alexandria database"}, "values": {"is_altermagnet": false, "largest_spin_moment_within_a_sphere_μB": 1.72}, "ground_state": {"method": "r²SCAN+U", "program": "dft", "energy_above_hull_meV_per_atom": 47, "magnetic_order": "antiferromagnetic"}, "notes_on_the_results": {"notes": ["In the calculated order, spins are opposed in all of the Ni–Np pairs at 3.13 Å. The real crystal's pattern can be another.", "It isn't an altermagnet, since a translation takes one spin's atoms to the other's, which makes the two spins' bands the same at every k-point. None of the orders that were searched is one."]}}